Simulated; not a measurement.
{"formula": "KPbO2", "space_group": "P-1", "property": "elastic stiffness", "method": {"name": "r²SCAN, from the stresses under strains of about 1% with the atoms relaxed, at 0 K", "program": "dft", "known_error": "In our tests of r²SCAN on semiconductors and insulators without moments, the bulk modulus was typically 6% from the measured one (167 crystals), and the shear modulus 4%, mostly too high (57)."}, "notes": ["The constants are the independent ones, in Voigt's notation, with x along a and y in the plane of a and b.", "The first three moduli are a polycrystal's, as Hill's means of Reuss's and Voigt's bounds, and they give the sound speeds and the Debye temperature. The hydrostatic bulk modulus is a single crystal's, in the limit of zero pressure. The minimum conductivity is Cahill's estimate of what vibrations alone would carry in the same solid fully disordered, at high temperature, and isn't the crystal's.", "An elastically stable crystal can still have unstable vibrations.", "The values leave out spin–orbit coupling.", "The remaining notes are on the crystal's structure and ground state.", "A measured crystal that otherwise matches it is reported with a distortion to a lower symmetry, which the calculated one lacks.", "The gap in r²SCAN is typically 20 to 30% too narrow, by our tests."], "structure": {"cell": {"a": 6.463, "b": 6.992, "c": 7.503, "alpha": 117.31, "beta": 94.05, "gamma": 104.98}, "sites": [["K", "2i", 0.0231, 0.2467, 0.2468], ["K", "2i", 0.4682, 0.7486, 0.4943], ["Pb", "2i", 0.0616, 0.2676, 0.7564], ["Pb", "2i", 0.4912, 0.7593, 0.999], ["O", "2i", 0.2768, 0.5277, 0.6971], ["O", "2i", 0.2857, 0.4761, 0.0667], ["O", "2i", 0.2896, 0.0692, 0.7066], ["O", "2i", 0.3116, 0.0091, 0.0972]], "relaxed_in": "r²SCAN", "starting_structure": "a measured one from the Crystallography Open Database"}, "values": {"bulk_modulus_GPa": 36.6, "shear_modulus_GPa": 22.7, "young_modulus_GPa": 56.4, "poisson_ratio": 0.24, "elastically_stable": true, "elastic_constants_GPa": {"C11": 55.8, "C12": 23.4, "C13": 21.7, "C22": 104, "C23": 22.1, "C33": 67.2, "C44": 21.7, "C55": 22.0, "C66": 23.6, "C14": 0.0, "C15": -3.2, "C16": -12.7, "C24": -2.8, "C25": -6.2, "C26": -11.6, "C34": -3.0, "C35": -8.7, "C36": -1.5, "C45": 0.0, "C46": -2.6, "C56": 1.6}, "density_g_per_cm3": 6.51, "hydrostatic_bulk_modulus_GPa": 33.1, "bulk_modulus_bounds_GPa": [33.1, 40.1], "shear_modulus_bounds_GPa": [21.3, 24.1], "universal_anisotropy_index": 0.88, "bulk_over_shear_modulus": 1.61, "young_moduli_along_x_y_z_GPa": [41.2, 88.0, 53.6], "linear_compressibilities_along_x_y_z_per_TPa": [14.7, 6.08, 9.42], "longitudinal_sound_speed_km_per_s": 3.2, "transverse_sound_speed_km_per_s": 1.87, "mean_sound_speed_km_per_s": 2.07, "debye_temperature_K": 236, "minimum_lattice_thermal_conductivity_W_per_m_K": 0.57}, "ground_state": {"method": "r²SCAN", "program": "dft", "energy_above_hull_meV_per_atom": 0, "magnetic_order": "none"}, "notes_on_the_results": {"notes": ["The remaining notes are on the crystal's structure and ground state.", "The crystal's relaxation began in space group P-1 with 32 atoms in the primitive cell, and ended within 0.03 Å of a smaller cell in that group."]}, "run_times": {"this_property": ["r²SCAN relaxation in a fixed cell for the elastic constants, 13 runs (16 atoms, 72 k-points): from 11 s (1 step) to 43 s (6 steps) on 16 vCPUs, summing to 4.3 min."]}}